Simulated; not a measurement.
{"material": "amorphous Si₅₉Sr₃₄B₇ oxynitride with 14% N", "family": "silicate glasses and oxynitrides", "design": {"base": "Si", "second": "B", "second_percent": 7, "third": "Sr", "third_percent": 34, "fourth": null, "fourth_percent": 0, "nitrogen": 14}, "nominal_atomic_percent": {"B": 2.78, "N": 8.44, "O": 51.86, "Si": 23.42, "Sr": 13.5}, "method": "One cell of this glass, which learned potentials quenched from the melt and DFT then relaxed. One cell's values scatter about the glass's. Springs kept the hot anions from pairing. So fast a quench leaves more disorder than a real glass has, and the composition may really crystallise or unmix. VASP then calculated the cells in r²SCAN+rVV10 at one k-point, without spin. A cell counts as relaxed if no force is over 0.15 eV/Å. A learned potential proposes how the ions follow a strain or a field, and directions in which it slides are pinned. That can leave one cell's modulus a fifth too high. The moduli are Voigt's averages, an upper bound. Neighbours are counted within 1.32 times the cation's usual distance to its three nearest anions, and their means are over the cations. The mean bond length averages each kind of bond's median. The formation energy is from the elements' crystals and molecules, whose runs had their own cutoff and k-meshes, with no correction. The electrons' responses are plain r²SCAN's. The spectrum is of independent electrons on a finer mesh, with the empty bands raised by HSE06's shift. Tauc's line is fitted where α is 30,000 to 200,000 per cm, and no gap is given where it ends well below the cells' lowest transitions. The index is at 633 nm, from ε∞ in a finite field, with that spectrum's dispersion.", "check_against_measurements": {"summary": "Against measurements on dense films and bulk glasses of oxides and oxynitrides, this method's mean error, and its root-mean-square error in a change, were: density 1% low and 5% (45 cases); Young's modulus 18% low and 21% (29 cases); index 1% high and 3% (34 cases); dielectric constant κ 3% low and 37% (76 cases); Tauc gap 13% low and 23% (31 cases, and 1 with no value). Over amorphous materials of all sorts, they were 1% high and 2% for 50 bond lengths, and 1% high and 13% for 53 coordination numbers. No formation energy or thermal conductivity was compared.", "properties": {"density": {"bar": "met", "least_change_taken_as_resolved": "12%"}, "Young's modulus": {"bar": "missed, with an error in a change of 21% (23% among films), against a bar of 11% and 64% for predicting no change", "least_change_taken_as_resolved": "26%"}, "refractive index": {"bar": "missed, with an error in a change of 4.1% among films, against a bar of 3.5% and 19% for predicting no change", "least_change_taken_as_resolved": "7%"}, "dielectric constant κ": {"bar": "missed, with an error in a change of 37% (45% among films), against a bar of 15% and 90% for predicting no change", "least_change_taken_as_resolved": "57%"}, "Tauc gap": {"bar": "missed, with an error in a change of 23%, against a bar of 9% and 39% for predicting no change", "least_change_taken_as_resolved": "26%"}, "mean bond length": {"bar": "missed, with an error in a change of 2.7% among films, against a bar of 2% and 22% for predicting no change", "least_change_taken_as_resolved": "4%"}, "mean coordination number": {"bar": "missed, with an error in a change of 13% (15% among films), against a bar of 10% and 69% for predicting no change", "least_change_taken_as_resolved": "17%"}}}, "atoms_in_the_cell": {"B": 3, "N": 9, "O": 53, "Si": 24, "Sr": 14}, "density_g_per_cm3": 3.308, "mean_coordination": 4.951, "mean_bond_length_angstrom": 2.119, "formation_energy_ev_per_atom": -2.802, "static_dielectric_constant": 8.327, "refractive_index": 1.662, "tauc_gap_ev": 5.501, "electronic_dielectric_constant": 2.711, "hse06_gap_between_levels_at_gamma_ev": 4.827, "failures": ["It gave no elastic constants. They came out unstable, which this method's noise can cause."], "structure_from_the_learned_potential": {"cubic_cell_side_angstrom": 11.375, "positions_angstrom": {"B": [[6.206, 7.655, 10.955], [4.766, 5.321, 8.176], [8.521, 10.322, 2.325]], "N": [[0.789, 6.378, 8.59], [10.714, 5.38, 10.93], [2.606, 7.05, 6.66], [4.749, 10.071, 4.469], [3.358, 5.016, 8.512], [3.29, 9.095, 2.17], [5.644, 4.264, 7.53], [6.492, 0.77, 4.623], [7.414, 9.726, 3.219]], "O": [[0.107, 1.093, 3.956], [5.58, 10.933, 7.014], [6.872, 8.423, 10.079], [6.433, 6.361, 11.193], [9.371, 4.546, 1.599], [4.626, 5.677, 5.45], [2.44, 9.718, 11.021], [5.225, 6.573, 8.311], [9.722, 2.883, 10.709], [8.697, 6.119, 6.556], [6.152, 3.567, 4.854], [1.723, 1.962, 5.631], [2.443, 9.8, 8.443], [9.868, 9.767, 8.215], [8.284, 0.929, 10.14], [8.162, 7.024, 2.599], [11.325, 2.861, 1.244], [5.04, 8.324, 0.195], [0.046, 7.192, 3.675], [7.105, 3.195, 11.357], [1.122, 3.855, 9.514], [7.84, 3.324, 8.893], [2.082, 9.791, 4.713], [5.601, 11.251, 2.159], [3.701, 7.737, 4.363], [2.976, 0.919, 1.778], [2.677, 2.442, 7.993], [2.208, 5.557, 4.33], [3.481, 2.963, 10.451], [5.116, 1.241, 0.233], [5.667, 7.631, 2.648], [7.634, 8.43, 7.263], [9.474, 8.703, 5.787], [3.491, 0.391, 9.731], [8.775, 9.732, 1.111], [2.066, 5.756, 10.92], [5.498, 1.973, 9.107], [0.673, 10.165, 1.679], [7.472, 2.732, 2.88], [9.252, 0.008, 2.732], [11.229, 4.485, 4.203], [6.93, 1.909, 6.951], [10.508, 2.199, 6.275], [3.604, 6.492, 1.473], [1.188, 5.388, 2.065], [1.333, 7.778, 0.91], [0.304, 11.204, 6.349], [3.8, 3.252, 5.752], [0.754, 0.099, 9.857], [1.538, 4.451, 6.721], [4.907, 2.27, 2.877], [7.092, 7.606, 4.889], [8.186, 11.029, 6.575]], "Si": [[0.196, 1.225, 5.548], [7.147, 8.028, 3.247], [2.408, 3.095, 6.528], [6.718, 0.425, 6.308], [0.67, 5.405, 9.982], [2.041, 6.316, 1.063], [3.383, 9.297, 3.903], [5.121, 4.202, 5.883], [0.695, 5.741, 3.658], [2.678, 3.576, 9.206], [4.39, 1.632, 10.233], [8.146, 2.536, 10.405], [4.536, 1.072, 1.782], [6.298, 2.291, 3.811], [6.054, 10.736, 3.67], [4.429, 7.905, 1.672], [2.179, 10.765, 9.75], [8.291, 7.519, 5.981], [1.913, 9.342, 1.164], [3.196, 6.486, 5.199], [6.457, 2.869, 8.152], [10.357, 3.964, 0.464], [2.037, 5.819, 7.618], [8.799, 9.62, 7.081]], "Sr": [[10.464, 4.548, 6.506], [10.104, 7.129, 1.374], [10.24, 0.807, 8.396], [3.353, 7.674, 9.675], [5.254, 8.48, 6.474], [3.211, 11.3, 6.392], [11.118, 9.959, 3.895], [6.887, 10.593, 11.177], [7.619, 6.233, 9.049], [1.783, 2.667, 2.81], [0.622, 8.796, 7.152], [9.712, 2.642, 3.255], [10.625, 0.417, 0.563], [6.992, 4.832, 1.657]]}}, "structure_relaxed_by_dft": {"cubic_cell_side_angstrom": 11.343, "positions_angstrom": {"B": [[6.171, 7.653, 10.916], [4.758, 5.289, 8.157], [8.467, 10.17, 2.307]], "N": [[0.768, 6.33, 8.506], [10.64, 5.385, 10.866], [2.651, 7.022, 6.632], [4.717, 10.057, 4.485], [3.352, 4.973, 8.486], [3.274, 9.065, 2.176], [5.657, 4.246, 7.501], [6.499, 0.75, 4.61], [7.364, 9.64, 3.239]], "O": [[0.056, 1.148, 3.908], [5.589, 10.906, 7.01], [6.763, 8.431, 9.991], [6.499, 6.387, 11.2], [9.317, 4.584, 1.608], [4.632, 5.616, 5.402], [2.451, 9.719, 10.985], [5.212, 6.542, 8.312], [9.682, 2.866, 10.749], [8.636, 6.078, 6.561], [6.206, 3.548, 4.819], [1.73, 1.946, 5.563], [2.436, 9.771, 8.401], [9.892, 9.713, 8.177], [8.251, 0.926, 10.133], [8.168, 6.928, 2.759], [11.309, 2.933, 1.283], [4.986, 8.271, 0.195], [0.103, 7.285, 3.68], [7.038, 3.233, 11.286], [1.088, 3.824, 9.461], [7.875, 3.303, 8.858], [2.065, 9.733, 4.741], [5.58, 11.203, 2.164], [3.732, 7.708, 4.334], [2.958, 0.93, 1.781], [2.653, 2.404, 7.946], [2.221, 5.551, 4.272], [3.454, 2.937, 10.419], [5.105, 1.228, 0.236], [5.657, 7.527, 2.615], [7.622, 8.4, 7.276], [9.424, 8.65, 5.748], [3.52, 0.382, 9.663], [8.69, 9.482, 1.132], [2.017, 5.738, 10.867], [5.509, 1.981, 9.084], [0.683, 10.181, 1.674], [7.474, 2.664, 2.807], [9.205, 11.255, 2.634], [11.158, 4.597, 4.263], [6.942, 1.909, 6.923], [10.5, 2.239, 6.267], [3.546, 6.452, 1.47], [1.104, 5.423, 2.056], [1.315, 7.791, 0.864], [0.266, 11.186, 6.292], [3.85, 3.172, 5.731], [0.78, 0.149, 9.819], [1.58, 4.432, 6.643], [4.903, 2.262, 2.875], [6.974, 7.579, 4.942], [8.194, 10.994, 6.566]], "Si": [[0.181, 1.247, 5.505], [7.096, 7.947, 3.293], [2.431, 3.065, 6.472], [6.729, 0.424, 6.291], [0.631, 5.386, 9.917], [1.981, 6.313, 1.037], [3.366, 9.263, 3.911], [5.157, 4.16, 5.852], [0.688, 5.803, 3.661], [2.65, 3.54, 9.165], [4.397, 1.627, 10.196], [8.115, 2.537, 10.389], [4.525, 1.062, 1.782], [6.319, 2.257, 3.781], [6.035, 10.683, 3.676], [4.394, 7.853, 1.68], [2.189, 10.748, 9.705], [8.229, 7.478, 5.974], [1.912, 9.342, 1.157], [3.224, 6.453, 5.162], [6.475, 2.866, 8.126], [10.312, 3.997, 0.48], [2.057, 5.787, 7.571], [8.798, 9.574, 7.06]], "Sr": [[10.455, 4.577, 6.607], [9.997, 7.156, 1.362], [10.21, 0.794, 8.365], [3.315, 7.654, 9.635], [5.21, 8.471, 6.546], [3.228, 11.294, 6.377], [11.069, 9.949, 3.861], [6.873, 10.554, 11.158], [7.613, 6.235, 9.036], [1.803, 2.7, 2.828], [0.661, 8.762, 7.034], [9.689, 2.805, 3.326], [10.659, 0.529, 0.608], [6.939, 4.818, 1.678]]}}, "run_times": ["melt and quench on the learned potential PET-MAD-S 1.6 (with VASP's single points, to correct its pressure), 6 runs (96 to 103 atoms): 2,981 to 6,020 s each on 4 vCPUs (AMD EPYC, Intel Xeon).", "r²SCAN+rVV10 relaxation in VASP, 6 runs (96 to 103 atoms): 315 to 2,071 s each on 16 vCPUs (AMD EPYC, Intel Xeon).", "r²SCAN response to a field in VASP, 4 runs (101 to 103 atoms): 1,260 to 1,523 s each on 16 vCPUs (AMD EPYC).", "r²SCAN+rVV10 force constants in VASP, 4 runs (101 to 103 atoms): 584 to 952 s each on 16 vCPUs (AMD EPYC, Intel Xeon).", "r²SCAN+rVV10 elastic constants in VASP, with no result: 1,015 s on 16 vCPUs (AMD EPYC).", "HSE06 levels in VASP, 4 runs (101 to 103 atoms): 232 to 309 s each on 16 vCPUs (AMD EPYC).", "r²SCAN optical spectrum in VASP, 4 runs (101 to 103 atoms): 386 to 692 s each on 16 vCPUs (AMD EPYC, Intel Xeon).", "r²SCAN+rVV10 elastic constants in VASP, 5 runs (96 to 103 atoms): 659 to 1,280 s each on 16 vCPUs (AMD EPYC, Intel Xeon)."]}